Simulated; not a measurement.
{"formula": "La10Si8N3", "space_group": "P-62m", "property": "electric field gradients and quadrupole couplings", "method": {"name": "r²SCAN", "program": "dft", "known_error": "In our tests on 74 crystals, 83 quadrupole couplings of various elements lay typically 10% from the measured ones, and within 25% four times in five, though small ones can be far off."}, "notes": ["The gradients are for atoms at rest. Vzz is the tensor's principal value of largest size. A coupling is the size of eQVzz/h, for the isotope's tabulated quadrupole moment Q (Stone, IAEA, INDC(NDS)-0833, 2021). A site's number counts its element's sites in the structure's order."], "values": {"sites": {"La1": {"Vzz_1e21_V_per_m2": -1.64, "asymmetry": 0.0, "isotope": "139La", "quadrupole_coupling_size_MHz": 8.18, "highest_NQR_line_MHz": 1.75}, "La2": {"Vzz_1e21_V_per_m2": -23.7, "asymmetry": 0.24, "isotope": "139La", "quadrupole_coupling_size_MHz": 118, "highest_NQR_line_MHz": 25.1}, "La3": {"Vzz_1e21_V_per_m2": -5.85, "asymmetry": 0.65, "isotope": "139La", "quadrupole_coupling_size_MHz": 29.1, "highest_NQR_line_MHz": 5.96}, "Si1": {"Vzz_1e21_V_per_m2": -0.17, "asymmetry": 0.0}, "Si2": {"Vzz_1e21_V_per_m2": 1.95, "asymmetry": 0.12}, "Si3": {"Vzz_1e21_V_per_m2": 2.04, "asymmetry": 0.35}, "N": {"Vzz_1e21_V_per_m2": -2.07, "asymmetry": 0.18, "Vzz_axis": "along c", "isotope": "14N", "quadrupole_coupling_size_MHz": 1.02, "highest_NQR_line_MHz": 0.814}}}, "structure": {"cell": {"a": 11.148, "c": 4.673}, "sites": [["La", "1a", 0, 0, 0], ["La", "3g", 0.492, 0, 0.5], ["La", "6j", 0.196, 0.7768, 0], ["Si", "2d", "1/3", "2/3", 0.5], ["Si", "3g", 0.2127, 0, 0.5], ["Si", "3g", 0.7899, 0, 0.5], ["N", "3f", 0.5402, 0, 0]], "relaxed_in": "r²SCAN", "starting_structure": "a guess, made by putting other elements into another crystal's structure, and relaxing or resizing it with learned potentials"}, "ground_state": {"method": "r²SCAN", "program": "dft", "energy_above_hull_meV_per_atom": 0, "magnetic_order": "none"}, "notes_on_the_results": {"notes": ["By Löwdin's projections, N's p orbital along the axis of Vzz holds 1.37 electrons, and the two across it 1.35 each on average. These counts move charge from anions to cations, so they compare only between sites with like neighbours, and to about 0.03 electron. In our tests an imbalance of under 0.2 electron followed the gradient poorly.", "At La1, La2, La3, Si1, Si2 and Si3, a coarser mesh of k-points may change the gradient by up to a quarter, or by 0.04 × 10²¹ V/m² where it is small."]}, "run_times": {"this_property": ["r²SCAN single point with electric field gradients, 2 runs (21 atoms): 18 s (275 k-points) and 30 s (504 k-points) on 16 vCPUs (AMD EPYC).", "r²SCAN single point (21 atoms, 275 k-points): 25 s on 16 vCPUs (AMD EPYC).", "Together these used 19 vCPU-minutes."]}}